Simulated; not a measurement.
{"formula": "BaSr2CuF8", "space_group": "P-1", "property": "phonon spectrum", "method": {"name": "harmonic phonons by finite displacements in r²SCAN", "program": "The DFT code for the forces and phonopy 4.13 for the interpolation, with our own scripts for the force constants and sums", "known_error": "In our tests of r²SCAN on magnetic insulators, mostly with a U, the highest optical frequency at Γ, without any longitudinal shift, was typically 1% from the measured one and at worst 35% (17 crystals), and the entropy, which lacks the spins' part, up to 22% too low (4)."}, "notes": ["The force constants are from frozen waves at 8 distinct wavevectors, on a superlattice that is at least 8 Å across.", "The LO–TO splitting is from Born charges and ε∞ found by perturbation theory with PBEsol+U, on the crystal as relaxed in PBEsol+U, with a U of 7 eV on Cu, so the longitudinal modes and the highest frequency are less sure than the rest.", "The optical frequencies at Γ are without the shift of the longitudinal modes.", "On a superlattice under 10 Å across the displacements may be off by 5% or more, since it has few of the long waves on which they rest.", "The sums over the modes are given whether or not the crystal survives to each temperature, and leave out anharmonicity, thermal expansion and the spins' part.", "An instability between the calculated wavevectors could be missed, as could a weak one to a uniform strain.", "The Debye temperature is that of a Debye spectrum with the same mean frequency, and can lie far from the usual one, which rests on the sound waves.", "The dispersion's lines are in the reciprocal axes of the conventional cell, and run from Γ up to the wave that doubles the primitive cell. A point with * is interpolated, which is least sure for the lowest branches, and can make a real mode imaginary. At ζ = 0 the longitudinal modes have their shift for that direction. On a superlattice under 10 Å across, a low mode with * can be off by half or more, as one was in our test of HfVGe.", "Wavevectors q are in the reciprocal axes of the conventional cell.", "The remaining notes are on the crystal's structure and ground state.", "r²SCAN can choose the wrong magnetic order, or give one to a crystal that really has none."], "caution": "The crystal's structure or ground state is in some doubt; see the notes after the results.", "values": {"has_imaginary_modes": false, "highest_frequency_cm-1": 527, "optical_frequencies_at_gamma_cm-1": [80, 82, 95, 97, 99, 109, 117, 122, 153, 157, 165, 172, 174, 188, 192, 207, 219, 225, 242, 245, 254, 269, 281, 288, 301, 315, 318, 323, 324, 354, 400, 466, 492], "highest_longitudinal_frequency_at_gamma_cm-1": 527, "frequencies_at_zone_boundary_cm-1": {"q = (0, 0, 1/2)": [36, 44, 53, 60, 65, 92, 96, 107, 109, 124, 133, 152, 152, 175, 176, 178, 191, 193, 208, 219, 225, 247, 252, 259, 263, 293, 299, 314, 314, 321, 327, 349, 354, 402, 466, 523], "q = (1/2, 1/2, 0)": [44, 64, 72, 81, 90, 90, 92, 104, 129, 138, 148, 156, 157, 164, 170, 188, 197, 206, 213, 227, 236, 251, 258, 259, 272, 273, 285, 291, 298, 310, 337, 356, 365, 401, 463, 486], "q = (0, 1/2, 0)": [45, 54, 63, 74, 78, 80, 86, 97, 101, 109, 131, 140, 168, 176, 180, 192, 198, 210, 222, 230, 231, 238, 254, 258, 272, 277, 292, 296, 322, 323, 323, 329, 364, 427, 465, 502], "q = (1/2, 0, 1/2)": [51, 53, 76, 92, 93, 96, 103, 115, 121, 122, 142, 145, 146, 156, 178, 182, 191, 191, 217, 218, 233, 240, 248, 258, 260, 280, 286, 296, 307, 321, 341, 348, 364, 429, 463, 494], "q = (1/2, 0, 0)": [52, 62, 68, 85, 86, 95, 104, 113, 114, 121, 136, 140, 151, 167, 178, 186, 197, 199, 212, 215, 233, 243, 250, 262, 262, 280, 280, 293, 309, 314, 346, 358, 363, 429, 464, 486], "q = (1/2, 1/2, 1/2)": [52, 55, 79, 84, 88, 104, 114, 117, 118, 130, 142, 149, 154, 162, 174, 193, 198, 201, 210, 220, 236, 249, 255, 258, 273, 274, 289, 291, 297, 321, 322, 358, 366, 401, 462, 492], "q = (0, 1/2, 1/2)": [56, 59, 74, 77, 82, 84, 87, 94, 99, 111, 122, 154, 159, 162, 192, 195, 197, 214, 215, 225, 228, 240, 253, 269, 270, 281, 291, 304, 310, 322, 323, 335, 349, 428, 465, 505]}, "dispersion_cm-1": {"(ζ, 0, 0)": {"ζ = 0": [0, 0, 0, 80, 86, 96, 97, 99, 113, 121, 122, 153, 157, 165, 172, 179, 188, 192, 207, 224, 225, 242, 245, 266, 281, 286, 294, 301, 318, 319, 324, 354, 361, 448, 466, 492], "ζ = 1/4*": [41, 44, 65, 80, 88, 97, 102, 104, 117, 121, 128, 140, 161, 165, 171, 180, 191, 194, 197, 222, 230, 245, 247, 259, 270, 284, 289, 299, 308, 320, 344, 349, 365, 439, 466, 489], "ζ = 1/2": [52, 62, 68, 85, 86, 95, 104, 113, 114, 121, 136, 140, 151, 167, 178, 186, 197, 199, 212, 215, 233, 243, 250, 262, 262, 280, 280, 293, 309, 314, 346, 358, 363, 429, 464, 486]}, "(0, ζ, 0)": {"ζ = 0": [0, 0, 0, 80, 83, 96, 99, 100, 109, 117, 121, 153, 158, 165, 172, 175, 192, 205, 207, 225, 227, 245, 254, 267, 279, 281, 301, 314, 318, 321, 324, 334, 354, 427, 466, 505], "ζ = 1/4*": [29, 34, 60, 75, 78, 84, 92, 101, 102, 110, 130, 147, 161, 167, 183, 183, 196, 206, 217, 224, 228, 241, 257, 264, 274, 281, 295, 300, 320, 322, 325, 333, 360, 427, 465, 503], "ζ = 1/2": [45, 54, 63, 74, 78, 80, 86, 97, 101, 109, 131, 140, 168, 176, 180, 192, 198, 210, 222, 230, 231, 238, 254, 258, 272, 277, 292, 296, 322, 323, 323, 329, 364, 427, 465, 502]}, "(0, 0, ζ)": {"ζ = 0": [0, 0, 0, 80, 83, 96, 99, 101, 109, 117, 121, 153, 163, 172, 173, 187, 192, 196, 207, 221, 225, 242, 245, 259, 281, 283, 301, 311, 318, 322, 324, 347, 354, 402, 466, 522], "ζ = 1/4*": [22, 25, 41, 68, 77, 91, 99, 105, 110, 123, 125, 151, 160, 170, 177, 183, 189, 197, 207, 219, 225, 246, 246, 259, 271, 290, 300, 312, 316, 322, 326, 348, 354, 402, 466, 522], "ζ = 1/2": [36, 44, 53, 60, 65, 92, 96, 107, 109, 124, 133, 152, 152, 175, 176, 178, 191, 193, 208, 219, 225, 247, 252, 259, 263, 293, 299, 314, 314, 321, 327, 349, 354, 402, 466, 523]}}, "density_of_states": {"bin_width_cm-1": 40, "percent_of_modes": [1, 10, 15, 11, 12, 10, 12, 12, 8, 1, 3, 3, 3, 0]}, "mean_frequency_cm-1": 218, "mean_frequency_by_element_cm-1": {"Ba": 113, "Sr": 141, "Cu": 205, "F": 252}, "debye_temperature_of_the_mean_frequency_K": 417, "widest_gap_cm-1": 22, "branch_groups": [{"branches": 33, "range_cm-1": [0, 377], "kinetic_energy_percent": {"F": 66, "Sr": 18}}, {"branches": 2, "range_cm-1": [399, 469], "kinetic_energy_percent": {"F": 84, "Cu": 15}}, {"branches": 1, "range_cm-1": [486, 527], "kinetic_energy_percent": {"F": 67, "Cu": 33}}], "zero_point_energy_meV_per_atom": 40.5, "vibrational_free_energy_meV_per_atom": {"50 K": 40, "100 K": 37, "200 K": 21, "298 K": -4, "600 K": -124, "1000 K": -341}, "vibrational_entropy_J_per_K_mol_atoms": {"50 K": 2.9, "100 K": 9.2, "200 K": 20.7, "298 K": 29.2, "600 K": 45.6, "1000 K": 58.1}, "isochoric_heat_capacity_J_per_K_mol_atoms": {"50 K": 5.6, "100 K": 12.8, "200 K": 19.9, "298 K": 22.4, "600 K": 24.2, "1000 K": 24.7}, "isochoric_specific_heat_at_298_K_J_per_g_K": 0.508, "mean_on_site_force_constant_N_per_m": {"Ba": 136, "Sr": 126, "Cu": 242, "F": 83}, "rms_displacement_along_one_axis_at_298_K_Å": {"Ba": 0.098, "Sr": 0.097, "Cu": 0.112, "F": 0.129}, "rms_displacement_along_one_axis_at_0_K_Å": {"Ba": 0.038, "Sr": 0.042, "Cu": 0.047, "F": 0.068}, "rms_displacement_by_axis_at_298_K_Å": {"Ba": {"a": 0.092, "b": 0.097, "c": 0.106}, "Sr": {"a": 0.094, "b": 0.103, "c": 0.095}, "Cu": {"a": 0.131, "b": 0.109, "c": 0.101}, "F": {"a": 0.133, "b": 0.129, "c": 0.129}}}, "structure": {"cell": {"a": 4.219, "b": 5.779, "c": 8.136, "alpha": 83.44, "beta": 87.73, "gamma": 84.07}, "sites": [["Ba", "1a", 0, 0, 0], ["Sr", "2i", 0.4874, 0.4723, 0.2633], ["Cu", "1b", 0, 0, 0.5], ["F", "2i", 0.0391, 0.3299, 0.7565], ["F", "2i", 0.054, 0.1757, 0.2927], ["F", "2i", 0.3709, 0.7796, 0.473], ["F", "2i", 0.4818, 0.2669, 0.0145]], "relaxed_in": "r²SCAN", "starting_structure": "a calculated one from the Alexandria database"}, "ground_state": {"method": "r²SCAN", "program": "dft", "energy_above_hull_meV_per_atom": 76, "magnetic_order": "ferromagnetic", "kind_of_order_is_decided_in_this_method": false}, "notes_on_the_results": {"notes": ["The zone's boundary is listed only where a wave doubles the cell. The softest mode there has 43% of its kinetic energy on Ba, 33% on Sr and 23% on F. Ba moves furthest.", "The forces are those of its calculated ferromagnetic order at 0 K.", "The remaining notes are on the crystal's structure and ground state.", "The magnetic order is undecided, since the lowest states are too close to rank with confidence.", "Without a U, the gap in r²SCAN of a compound with moments on an open d shell can be several times too narrow."]}, "run_times": {"this_property": ["r²SCAN single point, 178 runs (spin-polarised): from 11 s (12 atoms, 128 k-points) to 1.7 min (24 atoms, 64 k-points) on 16 vCPUs, summing to 99 min.", "PBEsol+U single point, 4 runs (12 atoms, spin-polarised): from 14 s (30 k-points, light settings) to 40 s (48 k-points) on 4 vCPUs (Intel Xeon), summing to 90 s.", "PBEsol+U single point (12 atoms, 210 k-points, spin-polarised): 11 s on 16 vCPUs (AMD EPYC).", "PBEsol+U search for the lowest filling of the orbitals, 2 runs (12 atoms, 18 k-points, spin-polarised, light settings): 12 to 16 s each on 4 vCPUs (Intel Xeon).", "PBEsol+U relaxation (12 atoms, 48 k-points, spin-polarised, 5 steps): 8 s on 16 vCPUs (AMD EPYC).", "PBEsol+U single point with band energies, 3 runs (12 atoms, 210 k-points, spin-polarised): from 18 s (bands at 15 k-points) to 34 s (bands at 82 k-points) on 16 vCPUs, summing to 75 s.", "PBEsol+U DFPT permittivity and Born charges with their ground state (12 atoms, 48 k-points, further k-points of its own for the field's response, spin-polarised): 19 s on 16 vCPUs (AMD EPYC).", "phonopy, phonon spectrum and thermal properties from given force constants (12 atoms): 5 s on 4 vCPUs (AMD EPYC).", "phonopy, phonon density of states from given force constants (12 atoms): 3 s on 4 vCPUs (AMD EPYC).", "phonopy, phonon dispersion from given force constants (12 atoms): 1 s on 4 vCPUs (AMD EPYC).", "Together these used 27 vCPU-hours."]}}